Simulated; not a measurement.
{"film": "HfSi", "face": "HfSi(210)", "precursor": "HfCp2Cl2", "co_reactants": ["Si2Cl6", "H2"], "abbreviations": {"CpH": "cyclopentadiene, C5H6", "Cp": "cyclopentadienyl, C5H5"}, "about": "A calculated cycle of thermal atomic layer deposition (ALD), in growth on one face of the film itself, so it says nothing of nucleation on another material. Its values are calculated, and use a measurement only where they say so. The precursor and the process may never have been tried, and volatility wasn't calculated. * marks an adsorbed species, (g) a gas and (s) a solid. Formulas show which atoms are joined, and no multiple bonds.", "caveat": "In rev-vdW-DF2's tests of this slab with Cl, CO and an adatom, a finer k-mesh than the energies' moved an energy of adsorption by up to 0.004 eV (0.2%), a wider cell (where the site was the same) by 0.009 eV (0.5%), and more held layers by 0.07 eV (4.1%), where the percentages are of those energies' mean size.", "series": ["Thermal ALD on HfSi(210) with Si2Cl6 and then H2, in which the metal's precursor changes", "Thermal ALD on HfSi(210) from HfCp2Cl2, in which the co-reactant changes", "Thermal ALD from HfCp2Cl2 and Si2Cl6 and then H2, in which the film or its face changes"], "conditions": "HfCp2Cl2 at 10 Pa for 2 s, then Si2Cl6 at 100 Pa for 10 s, then H2 at 100 Pa for 10 s, each followed by 5 s in vacuum.", "method": {"slab": "The slab was cut from the crystal at rev-vdW-DF2's lattice (a = 6.878, b = 3.778, c = 5.234 Å), and is 6.0 Å thick, with its lowest 42% of atoms held and Si outermost. In rev-vdW-DF2 it had the lowest surface energy of 39 endings of 9 low-index faces that aren't polar, each in its smallest cell, at chemical potentials midway between those of the film's equilibria with its two neighbouring solids.", "dft": "Plane-wave PAW DFT in our DFT code. Each adsorbed fragment and each step was calculated alone on a slab about 11 to 14 Å wide. Learned potentials proposed poses and paths, and rev-vdW-DF2 gave the structures and the adsorbates' harmonic vibrations. r²SCAN+rVV10, optB88-vdW and RPBE are single points on those. optB88-vdW is close kin to rev-vdW-DF2, so their agreement shows little. RPBE has no dispersion, and can leave a molecule unbound on those structures, which acts as a false barrier to its landing, so its kinetics means little for bulky precursors.", "network": "The steps were listed by rule: the loss of each ligand, the scissions of small fragments, chosen transfers of H and of ligands, and the ways to volatile products. A step outside that list may be faster. A metal complex or silane that any of our cycles doses is taken only in the pose in which it lands, even where a step makes it on the face. Some have a form that is lower by 0.2 to about 2 eV, so such a step can be far too slow. A larger ligand breaks down only by the one or two routes that a rough search with the learned potential PET-MAD found easiest, and takes H in one order. That choice matters: for one Ru precursor, adding other cycles' carbon fragments cut the growth 7 to 600 times, and the precursor's own deposition thousands of times.", "rates": "Harmonic transition-state theory, on the adsorbates' own modes less a saddle's lowest, with those under 50 cm⁻¹ raised to that, and ideal gases with their full entropy. There's no tunnelling, and equivalent paths count once. Diffusion and a molecule's landing in its adsorbed state are assumed to have no barrier. An atom joins or leaves a solid, with no barrier, as a bare adatom. On a flat face a lone one usually lies well above the solid, so the last ligand may leave more easily at a real step or island. A metal atom can also do so with one of the face's O, as at a kink, and in a further run with one halogen. Either can give etching, which may or may not be real. Where DFT's layers of a compound film's own elements, or of Al or Zn, gather into islands, atoms also pass straight between those and the solids, which can speed etching as well as growth, though a step's values are a lone adatom's. Other atoms first have to leave theirs.", "simulation": "Our own mean-field rate equations, with 15 sites a nm² and nothing fitted to measurements, ran from the clean face for up to 100 cycles. Residues can go on building up for thousands, so even a growth that isn't marked as still changing may later fall, or stop. By-products never return, one with a metal, Si or B but no C or H leaves no faster than its vapour pressure in that functional allows (where it isn't also a reactant, and the calculated solids and 100 Pa of O2 can make it up; RPBE's is often many powers of ten above the others', and can give false etching), and the face keeps its structure. In a cycle, residues stay on top and block the face, and a solid that their chemical potentials favour is only noted. The precursor was also run by itself, on the steps that all its cycles on this face share, and once more with its metal's carbides, nitrides, oxides and phosphides free to grow and one atomic layer of the film within reach. Any carbon of its own can also become graphite, with no barrier, in a third such run, and in no other. In those three its own O, and its N except on a nitride, are crowded as its other fragments are. No other solid has a surface of its own, so the model can miss the growth of an oxide that ends a real window. The cycles ended sooner only where they repeated exactly, or were very slow to integrate. Any others are marked as still changing if their deposit varied by over 5% plus 0.005 atoms a nm² in the last 30, unless they swing. A swing's mean can depend on the time steps. The metal and each calculated compound of the film's two elements can grow, with no barrier to nucleation or to mixing, though a bare metal atom reaches a compound only through its pure solid, and one atomic layer of the earlier film can react in each cycle, or in the whole of a reactant's run by itself. Many windows rest on that depth. Si or B that nothing takes up stays adsorbed, so its dose limits itself by assumption. Bare foreign adatoms that are under 1e-20 a site name no solid, unless the face also holds islands of them, or bare carbon chains.", "crowding": "A fragment's binding weakens as in DFT's layers of it, or of one with the same two or more atoms other than H, and steeply beyond the densest, which a small cell can make too sharp for a large ligand. Any other, and NH3, is raised by the layer's spreading pressure times its van der Waals footprint, and if it's volatile by at most its binding. Any attraction in DFT's layers is left out, unless single atoms gather into islands. A gas with a calculated vapour pressure counts as volatile above 1e-4 Pa, a sharp switch that can itself start or stop the growth. Only this cycle's own layers lend their curves, so another cycle on this face may crowd the same fragment differently. A molecule that may lie on top of the layer takes almost no room, so one that evaporates slowly can pile up past a layer. A metal complex's saddle is raised as its reactants are, and any other by the mean of its two sides. There are no hydrogen bonds between unlike species, so NH3 and H2O are hindered too much. In 5678 of our rev-vdW-DF2 calculations of a fragment or a saddle in a layer of another, made after this rule was chosen, the mean rise was 0.52 eV, and 0.80 eV by this rule, whose mean error was 0.50 eV (77% of the rises' mean size). 40% of those layers were of O, CO, Cl or F, and 75% on pure metals. A full layer can jam, since a step's products need their whole size in it, which can give a false lack of growth. Growth can be very sensitive to those sizes: making one residue 7% smaller cut one cycle's a hundredfold, and giving fragments that differ only in H their own sizes, in place of one, moved some onsets by over 200 K, in several functionals alike. The model also assumes that H crowds only H, that bare metal atoms crowd only each other, that a co-reactant's own O, N, halogen, Si, B, Al or Zn species crowd only each other (but for O beside a halide or oxide precursor), and that all the rest crowd each other. In DFT's layers those groups do crowd each other. The assumption stands in for a real layer's defects and for reactions on top of it, so the groups' amounts can add up to more than a real face holds. One further run has a single group. Where a layer was calculated in two cells, and its lone fragment binds more strongly in the wider one than in the narrower, that gain is left out, as is any smaller repulsion."}, "checks_against_measurements": ["This model missed our pass mark against published processes (70% of each outcome right, and temperatures within 50 K, better than guessing their median and 75% in order). So did an earlier version, whose cases guided its changes. It ran at its own doses, on flat faces, and is fitted to no case, but wasn't built blind to any. Growth counted, self-limited or not, at any temperature that the paper tried, unless one foreign solid stayed favoured. The figures are rev-vdW-DF2's. Its new cases are too few for a pass. Of 6 processes that grew the metal, it grew it in 3, but all of those are just old cases with one more dose. In 6 that grew an oxide or a nitride, it grew no metal, but nothing else either. For 7 precursors, its temperatures of decomposition were a mean 219 K from the published ones (42% of the absolute temperature; +162 K with its sign), or 120 K (23%; +40 K) if their carbon can become graphite, against 85 K for guessing their median. Many of the published ones are only upper bounds, and one is disputed. On the old cases, which are no test of the changes, it grew the metal in 19 of the 24 that did (RPBE in 4, and rev-vdW-DF2 in 2 if every adsorbate crowds every other), and wrongly in 3 of the 11 that didn't. It was off by 78 K (16%; +58 K) in 18 lowest reported temperatures of growth, against 47 K for guessing, and by 267 K (50%; +255 K) in 8 of decomposition, or 126 K (24%; +37 K) with graphite, against 86 K. Temperatures outside 50 to 650 °C count as those ends, and without graphite 9 of the 15 precursors didn't decompose below 650 °C. Most of the processes that grew the metal burn the ligands of Ru, Rh or Ir, and none confirms the model's growth from a chloride, or of a silicide or an aluminide.", "The model also missed our pass mark on published processes for Co, Cu, Ni, Pt, W and four nitrides, with no silicide or aluminide among them. They were listed beforehand, but the model was then changed after runs on closely related cycles, and a few weren't calculated. In rev-vdW-DF2 it grew the metal in 13 of 15 that did (7 if every adsorbate crowds every other, and 4 in RPBE), though two of those were only a Cu precursor's own decomposition. The count stayed at 13 until more of nitrogen's steps were added, which made it 14, but that came after these results had been seen, so the gain is no test. It grew the metal in just 2 of 12 more that had been set aside as poorer tests. It grew a conducting nitride in 2 of 10 that did, and only from 450 °C. Of 28 that gave an oxide, another nitride or nothing, it wrongly grew the conductor in 11 (4 with that crowding), and nothing in 14. With O₂ or O₃ as the only co-reactant, all 12 processes of Co, Cu, Ni and W really gave oxides, but it gave the metal in 7. It was off by a mean 122 K (23% of the absolute temperature; +89 K with its sign) in 11 lowest reported temperatures of growth, most of all on the nitrides, against 79 K for guessing their median. In 11 temperatures of decomposition, many only bounds and none on Cu or Ni, it was off by 264 K (51%; +264 K), or 135 K (26%; +84 K) with graphite, against 66 K. Those figures count as 650 °C the 2 that didn't grow below that, and the 7 that didn't decompose (1 with graphite).", "Against the tabulated enthalpies of 26 whole reactions of 12 precursors (halides, carbonyls and RuO₄), for each molecule of precursor, the mean absolute error was 1.57 eV (47% of the mean size) in rev-vdW-DF2, 1.59 (47%) in r²SCAN+rVV10, 1.94 (57%) in optB88-vdW and 1.76 (52%) in RPBE. Every one was too far uphill in every method, so the methods' spread doesn't show this error. VASP repeated three of them in all but RPBE, and was a further 0.05 to 0.36 eV uphill (2% to 13% of the error). In rev-vdW-DF2, 93 differences between them of over 0.3 eV (5.1 on average) were 15% off, and 95% had the right sign. So rev-vdW-DF2 missed our pass mark (0.5 eV and 15%). For 3 that burn two precursors' ligands, the mean absolute error was 5.53 eV (8.9% of the mean size) in rev-vdW-DF2, 4.46 (7.1%) in r²SCAN+rVV10, 5.67 (9.1%) in optB88-vdW and 4.88 (7.8%) in RPBE. So rev-vdW-DF2 missed our pass mark (the same).", "Against 15 barriers of small molecules on Ru, Rh, Ir and NiAl, derived from measurements (three are those of functionals that match molecular beams, one of them RPBE), the mean absolute error was 0.41 eV (46% of the mean size) in rev-vdW-DF2, 0.50 (55%) in r²SCAN+rVV10, 0.35 (39%) in optB88-vdW and 0.16 (18%) in RPBE. On average rev-vdW-DF2 put the 7 from the gas 0.56 eV (77%) too low, the 5 splittings on the surface 0.29 eV (31%) too low and the 3 recombinations 0.28 eV (22%) too high. In rev-vdW-DF2, 29 differences between them of over 0.2 eV (0.87 on average) were 58% off, and 86% had the right sign. So rev-vdW-DF2 missed our pass mark (0.2 eV and 25%, with differences under 50% off and 85% right in sign). RPBE met it. Trends between faces are barely tested. No measured case had a halogen, a precursor or a large ligand, or was on Mo or a silicide.", "Against 9 binding energies of H, O and small molecules on Ru, Rh and Ir, derived from measurements, the mean absolute error was 0.33 eV (29% of the mean size) in rev-vdW-DF2, 0.49 (43%) in r²SCAN+rVV10, 0.33 (29%) in optB88-vdW and 0.29 (25%) in RPBE. In rev-vdW-DF2, all of them were too strong. RPBE's error is mostly that of NH₃ and two alkanes, which it binds too weakly or not at all. In rev-vdW-DF2, 7 differences between them of over 0.2 eV (0.61 on average) were 25% off, and 100% had the right sign. So rev-vdW-DF2 missed our pass mark (0.2 eV and 25%, with differences under 50% off and 85% right in sign). Trends between faces are barely tested. No measured case had a halogen, a precursor or a large ligand, or was on Mo or a compound."], "this_network": {"fragments": 82, "steps": {"with a saddle": 108, "with no saddle on their lowest proposed path": 4, "with an estimated top": 5, "dropped, since a fragment of theirs falls apart by itself": 2, "left out for want of a value": 1}, "layers": 14, "left_out": ["SiCl* + H* → HCl* + Si*"]}, "how_steps_are_given": "Each functional's list is the reaction energy and the barrier (electronic, in eV), and log10 of the rate constant per second at 200, 300 and 400 °C. All are for the bare face, and count from reactants that lie apart, so crowding changes them. A rate is the constant times each reactant's coverage, and a landing's is for one site at its dose's pressure. The bonds and the prefactor are rev-vdW-DF2's, and the prefactor goes with the electronic barrier at 300 °C. The lists of fastest steps rank only scissions, chosen transfers and desorption, and not additions or most other reverse steps, which may be faster.", "cycle": {"simulation": "rev-vdW-DF2's at 500 °C", "outcome": "self-limited growth; a dose converts or removes nearly all of the main solid within reach, so the amounts may depend on that assumed depth", "its last cycle's balance for each Hf atom, to two figures, without traces but with side reactions, which an endless supply of gas can make huge": "8 HfCp2Cl2(g) + 2700 Si2Cl6(g) + 55 H2(g) → 0.077 Hf3Si2(s) + 0.14 Hf5Si4(s) + 0.055 HfSi(s) + 7 HfCl4(g) + 2700 SiCl4(g) + 0.18 CpH(g) + 2800 SiCl2(g) + 15 C2H4(g) + 18 C2H2(g) + 3.3 Cl2(g) + 14 CH4(g) + 39 HCl(g) + 0.14 Cl(g)", "doubt": "For its gases to leave at 500 °C, the model's crowding has to weaken their binding: Cl2's by at least 2.8 eV. On a real face they may stay, or react in another way.", "route": "One closed route along that cycle's net flows, for one unit of Hf5Si4. Others run beside it, so its net reaction needn't be the balance.", "net": {"reaction": "10 HfCp2Cl2(g) + 2 Si2Cl6(g) + 57/2 H2(g) → Hf5Si4(s) + 5 HfCl4(g) + 85/2 C2H2(g) + 15 CH4(g) + 12 HCl(g)", "electronic energy, and free energy at 200, 300 and 400 °C with each gas at 1 bar, in eV": {"rev-vdW-DF2": [97.83, 66.15, 59.75, 53.39], "r²SCAN+rVV10": [102.59, 70.91, 64.51, 58.15], "optB88-vdW": [96.65, 64.98, 58.57, 52.22], "RPBE": [81.41, 49.73, 43.33, 36.97]}, "agreement": "The functionals agree on the sign at 300 °C, where they differ by up to 21.18 eV, or 37% of its mean size."}, "doses": [{"dose": "HfCp2Cl2", "sum": "10 HfCp2Cl2(g) → 5 HfCl4(g) + 5 Hf(cyclo[CCHCHCHCH])* + 45/2 C2H2(g) + 35/2 H2(g) + 15 C2*", "steps": [{"step": "HfCp2Cl2(g) → HfCp2Cl2*", "times": "10", "rev-vdW-DF2": [-1.95, 0.0, 3.6, 3.6, 3.5], "r²SCAN+rVV10": [-2.09, 0.0, 3.6, 3.6, 3.5], "optB88-vdW": [-2.07, 0.0, 3.6, 3.6, 3.5], "RPBE": [-0.21, 0.0, 0.0, -0.2, -0.2]}, {"step": "HfCp2Cl2* → HfCp2Cl* + Cl*", "times": "5", "rev-vdW-DF2": [0.03, 0.09, 11.4, 11.5, 11.6], "r²SCAN+rVV10": [0.12, 0.12, 11.3, 11.5, 11.6], "optB88-vdW": [0.14, 0.14, 11.4, 11.5, 11.6], "RPBE": [0.38, 0.38, 10.0, 10.7, 11.1], "bonds_at_the_saddle": "Hf–Cl 3.26 Å", "log10_prefactor": 12.3}, {"step": "HfCp2Cl2* → Hf(cyclo[CCHCHCHCH])CpCl2* + H*", "times": "5", "rev-vdW-DF2": [-0.05, 0.74, 6.2, 7.3, 8.1], "r²SCAN+rVV10": [0.01, 0.78, 5.8, 7.0, 7.8], "optB88-vdW": [0.11, 0.83, 5.3, 6.6, 7.5], "RPBE": [0.36, 1.04, 3.0, 4.7, 5.8], "bonds_at_the_saddle": "C–H 1.52 Å", "log10_prefactor": 13.8}, {"step": "Hf(cyclo[CCHCHCHCH])CpCl2* → HfCpCl2* + cyclo[CCHCHCHCH]*", "times": "5", "note": "Its lowest proposed path had no saddle. Any further barrier is the height of a pose on that path over the lowest one.", "rev-vdW-DF2": [-0.79, 0.62, 7.1, 8.3, 9.2], "r²SCAN+rVV10": [-0.82, 0.63, 7.0, 8.2, 9.1], "optB88-vdW": [-0.76, 0.55, 7.9, 9.0, 9.7], "RPBE": [-0.77, 0.71, 6.2, 7.6, 8.5], "log10_prefactor": 13.8}, {"step": "HfCp2Cl* → HfCpCl* + (Cp)*", "times": "5", "rev-vdW-DF2": [-0.48, 0.35, 9.1, 9.8, 10.3], "r²SCAN+rVV10": [-0.42, 0.37, 9.0, 9.7, 10.2], "optB88-vdW": [-0.46, 0.32, 9.4, 10.1, 10.5], "RPBE": [-0.75, 0.21, 10.6, 11.0, 11.3], "bonds_at_the_saddle": "Hf–C 2.85 Å", "log10_prefactor": 12.9}, {"step": "HfCpCl2* → HfCl2* + (Cp)*", "times": "5", "note": "Its top is the highest of several saddles.", "rev-vdW-DF2": [0.82, 1.42, -1.4, 1.1, 3.0], "r²SCAN+rVV10": [1.03, 1.61, -3.4, -0.5, 1.6], "optB88-vdW": [0.84, 1.39, -1.0, 1.5, 3.2], "RPBE": [0.93, 1.54, -2.7, 0.1, 2.1], "bonds_at_the_saddle": "Hf–C 3.26 Å", "log10_prefactor": 13.7}, {"step": "HfCpCl* → Hf(Cp)* + Cl*", "times": "5", "rev-vdW-DF2": [0.94, 1.25, 0.0, 2.3, 4.0], "r²SCAN+rVV10": [1.08, 1.39, -1.5, 1.1, 2.9], "optB88-vdW": [0.91, 1.23, 0.3, 2.5, 4.2], "RPBE": [0.8, 1.1, 1.5, 3.6, 5.1], "bonds_at_the_saddle": "Hf–Cl 3.47 Å", "log10_prefactor": 13.3}, {"step": "Hf(Cp)* → Hf(cyclo[CCHCHCHCH])* + H*", "times": "5", "rev-vdW-DF2": [0.33, 0.95, 3.8, 5.4, 6.4], "r²SCAN+rVV10": [0.35, 1.0, 3.3, 4.9, 6.1], "optB88-vdW": [0.44, 1.0, 3.3, 4.9, 6.0], "RPBE": [0.77, 1.07, 2.6, 4.3, 5.5], "bonds_at_the_saddle": "C–H 1.63 Å", "log10_prefactor": 13.7}, {"step": "(Cp)* → cyclo[CCHCHCHCH]* + H*", "times": "10", "rev-vdW-DF2": [0.02, 1.38, -0.3, 1.9, 3.5], "r²SCAN+rVV10": [-0.01, 1.49, -1.5, 0.9, 2.7], "optB88-vdW": [0.13, 1.5, -1.7, 0.8, 2.6], "RPBE": [0.35, 1.67, -3.5, -0.7, 1.3], "bonds_at_the_saddle": "C–H 1.59 Å", "log10_prefactor": 14.0}, {"step": "cyclo[CCHCHCHCH]* → CHCHCHCHC*", "times": "15", "rev-vdW-DF2": [0.33, 1.84, -5.3, -2.0, 0.4], "r²SCAN+rVV10": [0.29, 1.92, -6.0, -2.6, -0.2], "optB88-vdW": [0.33, 1.85, -5.3, -2.0, 0.3], "RPBE": [0.52, 1.93, -6.1, -2.7, -0.3], "bonds_at_the_saddle": "C–C 2.06 Å", "log10_prefactor": 14.2}, {"step": "CHCHCHCHC* → CHCHC* + C2H2*", "times": "15", "rev-vdW-DF2": [0.32, 1.6, -3.6, -0.7, 1.3], "r²SCAN+rVV10": [0.33, 1.69, -4.6, -1.6, 0.6], "optB88-vdW": [0.37, 1.67, -4.4, -1.4, 0.7], "RPBE": [0.47, 1.75, -5.2, -2.1, 0.1], "bonds_at_the_saddle": "C–C 1.87 Å", "log10_prefactor": 13.3}, {"step": "HfCl2* + Cl* → HfCl3*", "times": "5", "rev-vdW-DF2": [-0.56, 0.25, 9.6, 10.0, 10.4], "r²SCAN+rVV10": [-0.69, 0.26, 9.5, 9.9, 10.3], "optB88-vdW": [-0.57, 0.29, 9.2, 9.7, 10.1], "RPBE": [-0.62, 0.44, 7.6, 8.4, 9.0], "bonds_at_the_saddle": "Hf–Cl 3.42 Å", "log10_prefactor": 12.2}, {"step": "HfCl3* + Cl* → HfCl4*", "times": "5", "rev-vdW-DF2": [-0.08, 0.32, 8.3, 8.9, 9.3], "r²SCAN+rVV10": [-0.07, 0.35, 7.9, 8.5, 9.0], "optB88-vdW": [-0.05, 0.33, 8.2, 8.8, 9.2], "RPBE": [0.21, 0.66, 4.7, 5.9, 6.7], "bonds_at_the_saddle": "Hf–Cl 3.12 Å", "log10_prefactor": 11.6}, {"step": "HfCl4* → HfCl4(g)", "times": "5", "rev-vdW-DF2": [2.69, 2.69, -10.3, -5.5, -2.2], "r²SCAN+rVV10": [2.87, 2.87, -12.2, -7.1, -3.5], "optB88-vdW": [2.71, 2.71, -10.5, -5.6, -2.3], "RPBE": [1.09, 1.09, 6.8, 8.6, 9.8], "log10_prefactor": 18.2}, {"step": "CHCHC* → CHC* + CH*", "times": "15", "rev-vdW-DF2": [0.7, 1.68, -3.4, -0.3, 1.8], "r²SCAN+rVV10": [0.64, 1.76, -4.2, -1.1, 1.2], "optB88-vdW": [0.69, 1.66, -3.2, -0.2, 1.9], "RPBE": [0.67, 1.62, -2.7, 0.2, 2.2], "bonds_at_the_saddle": "C–C 2.09 Å", "log10_prefactor": 14.4}, {"step": "CHC* → C2* + H*", "times": "15", "rev-vdW-DF2": [0.2, 1.01, 3.7, 5.4, 6.6], "r²SCAN+rVV10": [0.22, 1.11, 2.7, 4.5, 5.9], "optB88-vdW": [0.2, 1.0, 3.8, 5.5, 6.7], "RPBE": [0.35, 1.17, 2.1, 4.0, 5.4], "bonds_at_the_saddle": "C–H 1.87 Å", "log10_prefactor": 14.3}, {"step": "2 CH* → C2H2*", "times": "15/2", "rev-vdW-DF2": [-0.03, 1.25, -0.3, 2.0, 3.6], "r²SCAN+rVV10": [0.04, 1.36, -1.5, 1.1, 2.8], "optB88-vdW": [0.06, 1.3, -0.9, 1.5, 3.2], "RPBE": [0.01, 1.3, -0.9, 1.6, 3.3], "bonds_at_the_saddle": "C–C 2.31 Å", "log10_prefactor": 13.0}, {"step": "C2H2* → C2H2(g)", "times": "45/2", "rev-vdW-DF2": [2.41, 2.41, -8.0, -3.6, -0.6], "r²SCAN+rVV10": [2.57, 2.57, -9.7, -5.0, -1.7], "optB88-vdW": [2.29, 2.29, -6.7, -2.5, 0.4], "RPBE": [1.61, 1.61, 0.5, 3.4, 5.4], "log10_prefactor": 17.6}, {"step": "2 H* → H2*", "times": "35/2", "rev-vdW-DF2": [0.09, 0.67, 6.5, 7.7, 8.6], "r²SCAN+rVV10": [0.1, 0.71, 6.1, 7.4, 8.3], "optB88-vdW": [0.05, 0.66, 6.6, 7.8, 8.6], "RPBE": [-0.03, 0.62, 7.1, 8.2, 9.0], "bonds_at_the_saddle": "H–H 1.29 Å", "log10_prefactor": 13.6}, {"step": "H2* → H2(g)", "times": "35/2", "rev-vdW-DF2": [0.38, 0.38, 11.0, 11.6, 11.9], "r²SCAN+rVV10": [0.44, 0.44, 10.4, 11.1, 11.5], "optB88-vdW": [0.37, 0.37, 11.2, 11.7, 12.1], "RPBE": [0.18, 0.18, 13.0, 13.1, 13.1], "log10_prefactor": 14.9}]}, {"dose": "Si2Cl6", "sum": "2 Si2Cl6(g) → 4 SiCl3*", "steps": [{"step": "Si2Cl6(g) → Si2Cl6*", "times": "2", "rev-vdW-DF2": [-1.58, 0.0, 4.7, 4.7, 4.6], "r²SCAN+rVV10": [-1.46, 0.0, 4.7, 4.7, 4.6], "optB88-vdW": [-1.66, 0.0, 4.7, 4.7, 4.6], "RPBE": [0.33, 0.33, -3.8, -3.0, -2.4]}, {"step": "Si2Cl6* → 2 SiCl3*", "times": "2", "note": "Its top isn't a converged saddle, but is held where a learned potential's was.", "rev-vdW-DF2": [-2.23, 0.0, 13.0, 13.1, 13.1], "r²SCAN+rVV10": [-2.22, 0.0, 13.0, 13.1, 13.1], "optB88-vdW": [-2.19, 0.0, 13.0, 13.1, 13.1], "RPBE": [-2.22, 0.0, 13.0, 13.1, 13.1], "log10_prefactor": 13.1}]}, {"dose": "H2", "sum": "5 Hf(cyclo[CCHCHCHCH])* + 4 SiCl3* + 46 H2(g) + 15 C2* → Hf5Si4(s) + 20 C2H2(g) + 15 CH4(g) + 12 HCl(g)", "steps": [{"step": "SiCl3* → SiCl2* + Cl*", "times": "4", "rev-vdW-DF2": [-0.35, 0.08, 12.0, 12.1, 12.2], "r²SCAN+rVV10": [-0.3, 0.12, 11.6, 11.8, 12.0], "optB88-vdW": [-0.35, 0.07, 12.1, 12.2, 12.3], "RPBE": [-0.27, 0.07, 12.1, 12.3, 12.3], "bonds_at_the_saddle": "Si–Cl 2.87 Å", "log10_prefactor": 12.8}, {"step": "SiCl2* → SiCl* + Cl*", "times": "4", "rev-vdW-DF2": [-0.29, 0.1, 11.8, 12.0, 12.1], "r²SCAN+rVV10": [-0.3, 0.17, 11.0, 11.3, 11.5], "optB88-vdW": [-0.36, 0.06, 12.1, 12.3, 12.4], "RPBE": [-0.42, 0.11, 11.7, 11.9, 12.0], "bonds_at_the_saddle": "Si–Cl 2.88 Å", "log10_prefactor": 12.8}, {"step": "H2(g) → H2*", "times": "46", "rev-vdW-DF2": [-0.38, 0.0, 5.8, 5.7, 5.7], "r²SCAN+rVV10": [-0.44, 0.0, 5.8, 5.7, 5.7], "optB88-vdW": [-0.37, 0.0, 5.8, 5.7, 5.7], "RPBE": [-0.18, 0.0, 5.5, 5.4, 5.4]}, {"step": "SiCl* → Cl* + Si*", "times": "4", "rev-vdW-DF2": [-0.46, 0.15, 11.3, 11.6, 11.8], "r²SCAN+rVV10": [-0.58, 0.17, 11.1, 11.4, 11.6], "optB88-vdW": [-0.44, 0.18, 11.0, 11.3, 11.5], "RPBE": [-0.55, 0.18, 10.9, 11.3, 11.5], "bonds_at_the_saddle": "Si–Cl 2.59 Å", "log10_prefactor": 12.9}, {"step": "H2* → 2 H*", "times": "46", "rev-vdW-DF2": [-0.09, 0.58, 7.4, 8.3, 8.9], "r²SCAN+rVV10": [-0.1, 0.61, 7.2, 8.1, 8.7], "optB88-vdW": [-0.05, 0.62, 7.1, 8.0, 8.7], "RPBE": [0.03, 0.65, 6.7, 7.7, 8.4], "bonds_at_the_saddle": "H–H 1.29 Å", "log10_prefactor": 13.4}, {"step": "Hf(cyclo[CCHCHCHCH])* + H* → Hf(Cp)*", "times": "5", "rev-vdW-DF2": [-0.33, 0.62, 6.4, 7.6, 8.4], "r²SCAN+rVV10": [-0.35, 0.65, 6.1, 7.4, 8.2], "optB88-vdW": [-0.44, 0.56, 7.1, 8.1, 8.9], "RPBE": [-0.77, 0.29, 9.9, 10.5, 10.9], "bonds_at_the_saddle": "C–H 1.63 Å", "log10_prefactor": 13.1}, {"step": "C2* + H* → CHC*", "times": "15", "rev-vdW-DF2": [-0.2, 0.82, 4.8, 6.3, 7.4], "r²SCAN+rVV10": [-0.22, 0.89, 4.1, 5.7, 6.9], "optB88-vdW": [-0.2, 0.8, 5.0, 6.5, 7.5], "RPBE": [-0.35, 0.82, 4.8, 6.3, 7.4], "bonds_at_the_saddle": "C–H 1.87 Å", "log10_prefactor": 13.5}, {"step": "Hf(Cp)* + Cl* → HfCpCl*", "times": "5", "rev-vdW-DF2": [-0.94, 0.31, 9.3, 9.9, 10.4], "r²SCAN+rVV10": [-1.08, 0.31, 9.3, 9.9, 10.3], "optB88-vdW": [-0.91, 0.31, 9.3, 9.9, 10.3], "RPBE": [-0.8, 0.31, 9.3, 9.9, 10.4], "bonds_at_the_saddle": "Hf–Cl 3.47 Å", "log10_prefactor": 12.6}, {"step": "HfCpCl* + Cl* → HfCpCl2*", "times": "5", "rev-vdW-DF2": [-0.42, 0.19, 10.2, 10.6, 10.8], "r²SCAN+rVV10": [-0.49, 0.22, 9.9, 10.3, 10.6], "optB88-vdW": [-0.45, 0.21, 10.0, 10.4, 10.6], "RPBE": [-0.38, 0.38, 8.2, 8.9, 9.4], "bonds_at_the_saddle": "Hf–Cl 3.57 Å", "log10_prefactor": 12.2}, {"step": "HfCpCl2* → HfCl2* + (Cp)*", "times": "5", "values": "as above"}, {"step": "(Cp)* → cyclo[CCHCHCHCH]* + H*", "times": "5", "values": "as above"}, {"step": "cyclo[CCHCHCHCH]* → CHCHCHCHC*", "times": "5", "values": "as above"}, {"step": "CHCHCHCHC* → CHCHCHC* + CH*", "times": "5", "rev-vdW-DF2": [0.11, 1.11, 1.9, 3.9, 5.2], "r²SCAN+rVV10": [0.07, 1.13, 1.7, 3.7, 5.1], "optB88-vdW": [0.1, 1.11, 1.8, 3.8, 5.2], "RPBE": [0.13, 1.18, 1.1, 3.2, 4.7], "bonds_at_the_saddle": "C–C 2.24 Å", "log10_prefactor": 13.6}, {"step": "CHCHCHC* → CHCHC* + CH*", "times": "5", "rev-vdW-DF2": [0.25, 1.31, -0.2, 2.1, 3.7], "r²SCAN+rVV10": [0.22, 1.42, -1.5, 1.1, 2.9], "optB88-vdW": [0.21, 1.28, 0.1, 2.4, 4.0], "RPBE": [0.33, 1.44, -1.6, 0.9, 2.8], "bonds_at_the_saddle": "C–C 2.10 Å", "log10_prefactor": 13.6}, {"step": "HfCl2* → HfCl* + Cl*", "times": "5", "rev-vdW-DF2": [1.06, 1.35, -1.1, 1.4, 3.1], "r²SCAN+rVV10": [1.22, 1.5, -2.7, 0.1, 2.0], "optB88-vdW": [1.03, 1.35, -1.1, 1.4, 3.1], "RPBE": [0.99, 1.22, 0.3, 2.6, 4.2], "bonds_at_the_saddle": "Hf–Cl 3.23 Å", "log10_prefactor": 13.3}, {"step": "CHCHC* → CHC* + CH*", "times": "5", "values": "as above"}, {"step": "HfCl* → Hf* + Cl*", "times": "5", "rev-vdW-DF2": [0.97, 1.15, 0.5, 2.6, 4.1], "r²SCAN+rVV10": [1.14, 1.3, -1.2, 1.2, 2.9], "optB88-vdW": [0.94, 1.16, 0.4, 2.5, 4.0], "RPBE": [0.93, 1.25, -0.6, 1.7, 3.4], "bonds_at_the_saddle": "Hf–Cl 3.28 Å", "log10_prefactor": 12.7}, {"step": "CHC* + H* → C2H2*", "times": "20", "rev-vdW-DF2": [-0.55, 0.74, 6.0, 7.4, 8.4], "r²SCAN+rVV10": [-0.55, 0.89, 4.4, 6.0, 7.2], "optB88-vdW": [-0.54, 0.67, 6.7, 7.9, 8.8], "RPBE": [-0.58, 0.76, 5.8, 7.2, 8.2], "bonds_at_the_saddle": "C–H 2.06 Å", "log10_prefactor": 13.9}, {"step": "C2H2* → C2H2(g)", "times": "20", "values": "as above"}, {"step": "CH* + H* → CH2*", "times": "15", "rev-vdW-DF2": [-0.26, 0.71, 5.6, 6.9, 7.9], "r²SCAN+rVV10": [-0.28, 0.78, 4.9, 6.4, 7.4], "optB88-vdW": [-0.25, 0.75, 5.2, 6.6, 7.6], "RPBE": [-0.31, 0.68, 5.9, 7.2, 8.1], "bonds_at_the_saddle": "C–H 1.73 Å", "log10_prefactor": 13.2}, {"step": "CH2* + H* → CH3*", "times": "15", "rev-vdW-DF2": [0.16, 0.98, 2.7, 4.5, 5.8], "r²SCAN+rVV10": [0.17, 1.08, 1.7, 3.7, 5.1], "optB88-vdW": [0.16, 1.01, 2.4, 4.3, 5.6], "RPBE": [0.04, 0.94, 3.2, 4.9, 6.1], "bonds_at_the_saddle": "C–H 1.71 Å", "log10_prefactor": 13.1}, {"step": "CH3* + H* → CH4*", "times": "15", "rev-vdW-DF2": [-0.56, 0.55, 8.2, 9.2, 10.0], "r²SCAN+rVV10": [-0.59, 0.57, 8.0, 9.0, 9.8], "optB88-vdW": [-0.64, 0.49, 8.8, 9.7, 10.4], "RPBE": [-0.9, 0.29, 10.9, 11.5, 11.9], "bonds_at_the_saddle": "C–H 1.72 Å", "log10_prefactor": 14.1}, {"step": "CH4* → CH4(g)", "times": "15", "rev-vdW-DF2": [0.3, 0.3, 11.5, 11.9, 12.1], "r²SCAN+rVV10": [0.36, 0.36, 10.8, 11.3, 11.6], "optB88-vdW": [0.32, 0.32, 11.3, 11.7, 12.0], "RPBE": [-0.07, 0.0, 13.0, 13.1, 13.1], "log10_prefactor": 14.5}, {"step": "Cl* + H* → HCl(g)", "times": "12", "note": "No minimum was found for HCl*, whose pieces stand for it.", "rev-vdW-DF2": [1.99, 1.99, -5.9, -2.2, 0.3], "r²SCAN+rVV10": [2.1, 2.1, -7.0, -3.1, -0.4], "optB88-vdW": [2.07, 2.07, -6.7, -2.9, -0.2], "RPBE": [1.53, 1.53, -0.9, 1.9, 3.8], "log10_prefactor": 15.3}, {"step": "Hf* → Hf(s)", "times": "5", "reaction_energy_eV": {"rev-vdW-DF2": -1.46, "r²SCAN+rVV10": -1.71, "optB88-vdW": -1.49, "RPBE": -1.51}}, {"step": "1/2 Hf(s) + Si* → 1/2 HfSi2(s)", "times": "10", "reaction_energy_eV": {"rev-vdW-DF2": -0.97, "r²SCAN+rVV10": -1.07, "optB88-vdW": -0.96, "RPBE": -0.96}}, {"step": "5/6 HfSi2(s) → 1/6 Hf5Si4(s) + Si*", "times": "6", "reaction_energy_eV": {"rev-vdW-DF2": 0.35, "r²SCAN+rVV10": 0.36, "optB88-vdW": 0.34, "RPBE": 0.33}}]}]}, "competing_reactions": {"fastest_steps_of_each_reactant_and_ligand": {"HfCp2Cl2*": [{"step": "HfCp2Cl2* → HfCp2Cl* + Cl*", "values": "as above"}, {"step": "HfCp2Cl2* → Hf(cyclo[CCHCHCHCH])CpCl2* + H*", "values": "as above"}, {"step": "HfCp2Cl2* + Si* → HfCp2Cl* + SiCl*", "note": "Its top isn't a converged saddle, but is held where a learned potential's was.", "rev-vdW-DF2": [0.49, 0.59, 6.0, 7.1, 7.8], "r²SCAN+rVV10": [0.71, 0.77, 4.1, 5.5, 6.5], "optB88-vdW": [0.58, 0.62, 5.7, 6.8, 7.6], "RPBE": [0.93, 0.93, 3.6, 5.2, 6.2], "log10_prefactor": 12.2}, {"step": "HfCp2Cl2* → HfCp2Cl2(g)", "rev-vdW-DF2": [1.95, 1.95, -2.0, 1.5, 3.8], "r²SCAN+rVV10": [2.09, 2.09, -3.5, 0.2, 2.8], "optB88-vdW": [2.07, 2.07, -3.2, 0.4, 3.0], "RPBE": [0.21, 0.21, 13.0, 13.1, 13.1], "log10_prefactor": 18.6}], "Si2Cl6*": [{"step": "Si2Cl6* → SiCl2SiCl3* + Cl*", "note": "Its lowest proposed path had no saddle. Any further barrier is the height of a pose on that path over the lowest one.", "rev-vdW-DF2": [-1.77, 0.0, 13.0, 13.1, 13.1], "r²SCAN+rVV10": [-1.87, 0.0, 13.0, 13.1, 13.1], "optB88-vdW": [-1.81, 0.0, 13.0, 13.1, 13.1], "RPBE": [-2.02, 0.0, 13.0, 13.1, 13.1], "log10_prefactor": 13.1}, {"step": "Si2Cl6* → 2 SiCl3*", "values": "as above"}, {"step": "Si2Cl6* → Si2Cl6(g)", "rev-vdW-DF2": [1.58, 1.58, 1.2, 3.9, 5.8], "r²SCAN+rVV10": [1.46, 1.46, 2.5, 5.0, 6.7], "optB88-vdW": [1.66, 1.66, 0.3, 3.2, 5.2], "RPBE": [-0.33, 0.0, 13.0, 13.1, 13.1], "log10_prefactor": 17.8}], "H2*": [{"step": "H2* → H2(g)", "values": "as above"}, {"step": "H2* → 2 H*", "values": "as above"}, {"step": "H2* + Cl* → Cl* + 2 H*", "note": "No minimum was found for HCl*, whose pieces stand for it.", "rev-vdW-DF2": [-0.09, 1.49, -2.6, 0.1, 1.9], "r²SCAN+rVV10": [-0.1, 1.54, -3.1, -0.3, 1.6], "optB88-vdW": [-0.05, 1.58, -3.6, -0.7, 1.3], "RPBE": [0.03, 1.55, -3.2, -0.5, 1.5], "bonds_at_the_saddle": "H–H 1.56 Å, H–Cl 1.34 Å", "log10_prefactor": 13.2}], "(Cp)*": [{"step": "(Cp)* → cyclo[CCHCHCHCH]* + H*", "values": "as above"}]}, "the_precursor_alone": {"about": "One dose and purge of the precursor on the clean face at 400 °C, in rev-vdW-DF2's simulation.", "gases_given_off_less_taken_up_per_nm2": {"H2(g)": 2.3, "HfCp2Cl2(g)": -1.8, "HfCl4(g)": 0.89, "C2H2(g)": 0.049}, "left_on_each_nm2": {"CHCHCHC*": 1.3, "CHCHC*": 0.99, "Hf(cyclo[CCHCHCHCH])*": 0.55, "C2*": 0.46, "cyclo[CCHCHCHCH]*": 0.45, "Hf(cyclo[CCHCHCHCH])(Cp)*": 0.34}, "one_of_its_routes": "HfCp2Cl2(g) → 1/2 Hf(cyclo[CCHCHCHCH])(Cp)* + 1/2 HfCl4(g) + cyclo[CCHCHCHCH]* + 3/4 H2(g)", "steps": [{"step": "HfCp2Cl2(g) → HfCp2Cl2*", "values": "as above"}, {"step": "HfCp2Cl2* → Hf(cyclo[CCHCHCHCH])CpCl2* + H*", "values": "as above"}, {"step": "Hf(cyclo[CCHCHCHCH])CpCl2* → HfCpCl2* + cyclo[CCHCHCHCH]*", "values": "as above"}, {"step": "HfCpCl2* → HfCpCl* + Cl*", "times": "1/2", "rev-vdW-DF2": [0.42, 0.61, 6.3, 7.4, 8.2], "r²SCAN+rVV10": [0.49, 0.71, 5.2, 6.5, 7.4], "optB88-vdW": [0.45, 0.66, 5.8, 7.0, 7.8], "RPBE": [0.38, 0.76, 4.7, 6.0, 7.0], "bonds_at_the_saddle": "Hf–Cl 3.57 Å", "log10_prefactor": 12.7}, {"step": "HfCpCl2* → HfCl2* + (Cp)*", "times": "1/2", "values": "as above"}, {"step": "HfCpCl* → Hf(Cp)* + Cl*", "times": "1/2", "values": "as above"}, {"step": "(Cp)* → cyclo[CCHCHCHCH]* + H*", "times": "1/2", "values": "as above"}, {"step": "Hf(Cp)* + cyclo[CCHCHCHCH]* → Hf(cyclo[CCHCHCHCH])(Cp)*", "times": "1/2", "rev-vdW-DF2": [-0.3, 0.64, 6.2, 7.3, 8.1], "r²SCAN+rVV10": [-0.43, 0.62, 6.3, 7.4, 8.2], "optB88-vdW": [-0.29, 0.62, 6.3, 7.4, 8.2], "RPBE": [-0.13, 0.64, 6.1, 7.2, 8.1], "bonds_at_the_saddle": "Hf–C 2.87 Å", "log10_prefactor": 12.9}, {"step": "HfCl2* + Cl* → HfCl3*", "times": "1/2", "values": "as above"}, {"step": "HfCl3* + Cl* → HfCl4*", "times": "1/2", "values": "as above"}, {"step": "HfCl4* → HfCl4(g)", "times": "1/2", "values": "as above"}, {"step": "2 H* → H2*", "times": "3/4", "values": "as above"}, {"step": "H2* → H2(g)", "times": "3/4", "values": "as above"}]}, "by_thermodynamics": {"about": "Each reactant's most favourable overall reaction by itself or with the film, whatever its rate, among the calculated solids and this network's gases, by rev-vdW-DF2's free energy at 300 °C.", "HfCp2Cl2": {"reaction": "19 HfSi(s) + HfCp2Cl2(g) → 19/2 HfSi2(s) + 10 HfC(s) + 1/2 HfCl4(g) + 5 H2(g)", "electronic energy, and free energy at 200, 300 and 400 °C with each gas at 1 bar, in eV": {"rev-vdW-DF2": [-5.4, -9.36, -9.87, -10.42], "r²SCAN+rVV10": [-4.81, -8.77, -9.28, -9.82], "optB88-vdW": [-6.1, -10.06, -10.57, -11.12], "RPBE": [-1.61, -5.57, -6.08, -6.63]}, "agreement": "The functionals agree on the sign at 300 °C, where they differ by up to 4.49 eV, or 50% of its mean size."}, "Si2Cl6": {"reaction": "5 HfSi(s) + Si2Cl6(g) → 7/2 HfSi2(s) + 3/2 HfCl4(g)", "electronic energy, and free energy at 200, 300 and 400 °C with each gas at 1 bar, in eV": {"rev-vdW-DF2": [-1.9, -2.44, -2.53, -2.63], "r²SCAN+rVV10": [-1.58, -2.12, -2.21, -2.31], "optB88-vdW": [-1.95, -2.48, -2.58, -2.67], "RPBE": [-2.02, -2.56, -2.65, -2.75]}, "agreement": "The functionals agree on the sign at 300 °C, where they differ by up to 0.44 eV, or 18% of its mean size."}, "H2": "none"}, "decomposition_in_the_gas": {"method": "Single points in Gaussian bases in our DFT code, on PBE0-D3(BJ) structures, for the single steps that a search with the learned potential OrbMol-v2 found likeliest. Saddles have transition-state theory's rates, and bonds that break without one a ceiling, from rejoining at every collision. The rates are for 10 Pa of the vapour in 100 Pa of N2, and are forward ones alone, so less is lost where the products rejoin. Surfaces, chains and routes of several steps aren't counted, and can be far faster. Against 5 measured rates of silanes' and aluminium alkyls' eliminations at high pressure, the rates were off by a mean factor of 18.1 in ωB97M-V, 19.8 in PBE0-D3(BJ) and 86.0 in r²SCAN-D4. As free-energy barriers, in ωB97M-V, 8 differences between them of over 0.2 eV (0.68 on average) were 29% off, and 100% had the right sign. So ωB97M-V missed our pass mark (tenfold, with differences under 50% off and 85% right in sign). No transition metal's rate was checked, nor the slowing at low pressure. These rates aren't in the simulation.", "HfCp2Cl2": {"fastest_at_400_°C": "HfCp2Cl2 → HfCpCl2 + Cp", "log10 of a ceiling on the calculated channels' forward rate per second at 200, 300 and 400 °C": {"ωB97M-V": [-21.7, -14.3, -9.2], "PBE0-D3(BJ)": [-20.1, -13.1, -8.1], "r²SCAN-D4": [-18.5, -11.7, -6.9], "ωB97M(2)": [-23.4, -15.8, -10.4]}}, "Si2Cl6": {"fastest_at_400_°C": "Si2Cl6 → SiCl4 + SiCl2", "log10 of the calculated channels' forward rate per second at 200, 300 and 400 °C": {"ωB97M-V": [-7.2, -3.5, -1.0], "PBE0-D3(BJ)": [-7.7, -3.9, -1.3], "r²SCAN-D4": [-7.7, -4.0, -1.3], "ωB97M(2)": [-8.3, -4.4, -1.7], "CCSD(T)": [-8.8, -4.8, -2.1]}}, "H2": {"fastest_at_400_°C": "H2 → 2 H", "log10 of a ceiling on the calculated channels' forward rate per second at 200, 300 and 400 °C": {"ωB97M-V": [-39.8, -31.6, -25.8], "PBE0-D3(BJ)": [-38.0, -30.1, -24.5], "r²SCAN-D4": [-39.4, -31.3, -25.6], "ωB97M(2)": [-39.8, -31.6, -25.8], "CCSD(T)": [-40.2, -31.9, -26.1]}}}}, "simulated_growth": {"about": "Simulated every 25 °C. Growth is the metal's atoms a nm² in the last cycle, and counts from 0.15. It's unlimited, as in chemical vapour deposition, if it's over 30 or if a dose of the precursor by itself still deposits over a quarter as much after 200 to 1,900 s of it, on the shared steps, which lack any traps or routes that this cycle's add. That deposit may then still be changing, by tenfold or more. What one reactant deposits otherwise is named at about that share, and etching is a net loss of the metal. Such rates assume an endless supply of gas. Self-limited growth needn't be saturated, since the cycle may clear the residues that stop a reactant by itself. A window is where growth is self-limited, the metal's share of the deposit is within 9 at.% of the film's, the precursor doesn't go on depositing with its residues, and no foreign solid is named. One is named only if it's favoured at the end of every dose (in unlimited growth, of the precursor's), among the elements and the incomplete set of compounds, nearly all binary, that were calculated. The face also has to hold over one atom a nm² of each of its foreign elements, even if only in whole ligands, so a solid may be favoured within a window too. Of several, the one that gains most for each of its atoms is named, though another may be more stable. All four functionals put every checked deposition from a halide, a carbonyl or RuO4 too far uphill, by about half of its enthalpy's mean size, so a lack of growth, or etching, may be false even where they agree.", "doubt": "At 500 °C in rev-vdW-DF2 the deposit's ratio of Si to Hf is over an eighth off 1, so some or all of it is another silicide or the metal, though it counts as HfSi. The precursor's carbon has no sink in the model's main runs, so any that stays shuts the face, and limits the growth by assumption. A lack of deposition by the precursor alone, or a window's upper end, is therefore no sign that it's stable. In the other limit, if its carbon can also become graphite with no barrier, which may be too easy, the precursor alone first goes on depositing at 575 °C in rev-vdW-DF2. Only bare C atoms and chains become graphite, so any other fragments can jam the face, and delay that by over 100 K. In rev-vdW-DF2 at 500 °C more of the metal goes into Hf5Si4 than into HfSi. It counts as the film because the whole deposit is within 9 at.% of its composition.", "rev-vdW-DF2": {"outcomes": {"50 °C": "no growth of HfSi, with solid HfCl3 favoured", "75 to 150 °C": "no growth of HfSi", "175 °C": "no growth of HfSi, with solid C favoured", "200 to 400 °C": "no growth of HfSi, with solid HfC favoured", "425 to 450 °C": "no growth of HfSi", "475 °C": "no growth of HfSi; a dose converts or removes nearly all of the main solid within reach, so the amounts may depend on that assumed depth", "500 °C": "self-limited growth; a dose converts or removes nearly all of the main solid within reach, so the amounts may depend on that assumed depth", "525 to 550 °C": "no growth of HfSi; a dose converts or removes nearly all of the main solid within reach, so the amounts may depend on that assumed depth", "575 to 625 °C": "no growth of HfSi", "650 °C": "etching; a dose converts or removes nearly all of the main solid within reach, so the amounts may depend on that assumed depth"}, "°C": [100, 150, 200, 250, 300, 350, 400], "Hf in a cycle": [0, 0, 0, 0, 0, 0, 0], "Si in a cycle": [0.011, 0, 0, 0, 0, 0, 0], "Hf from the precursor alone, with no sink for its carbon": [0, 0, 0, 0, 0, 0, 0], "Hf from the precursor alone, if its residues can form solids, and its carbon graphite, with no barrier": [0, 0, 0, 0, 0, 0, 0], "still_changing_in_the_last_cycle": "125 °C", "where_the_layer_swings_from_cycle_to_cycle_so_that_the_last_ones'_mean_is_given": "350 to 375 °C", "C left in broken ligands by its first dose": [2.1, 7.1, 7.1, 7.3, 8.3, 13, 16], "at_400_°C_where_the_cycles_give_no_growth": {"left_on_each_nm2": {"Cl*": 0.81, "C2*": 0.62}, "most_limiting_step": "Cl* + H* → HCl(g), in the dose and purge of H2. Its barrier on the bare face is 1.99 eV. Made ten times faster both ways, it raises the growth a few cycles later from 8.8e-06 to 1.4e-05, the most of 4 tried that pile up no residue. Over the last 20 of 200 more cycles the mean growth is 1.4e-05 with that haste, and 8.8e-06 without."}}, "r²SCAN+rVV10": {"outcomes": {"50 to 75 °C": "no growth of HfSi", "100 to 125 °C": "no growth of HfSi, with solid HfC favoured", "150 °C": "no growth of HfSi", "175 °C": "no growth of HfSi; a dose converts or removes nearly all of the main solid within reach, so the amounts may depend on that assumed depth", "200 to 275 °C": "no growth of HfSi, with solid SiC favoured", "300 °C": "no growth of HfSi, with solid SiC favoured; a dose converts or removes nearly all of the main solid within reach, so the amounts may depend on that assumed depth", "325 °C": "no growth of HfSi, with solid HfC favoured; a dose converts or removes nearly all of the main solid within reach, so the amounts may depend on that assumed depth", "350 °C": "no growth of HfSi, with solid HfC favoured", "375 to 475 °C": "no growth of HfSi", "500 to 550 °C": "no growth of HfSi; a dose converts or removes nearly all of the main solid within reach, so the amounts may depend on that assumed depth", "575 to 650 °C": "no growth of HfSi"}, "°C": [100, 150, 200, 250, 300, 350, 400], "Hf in a cycle": [0, 0, 0, 0, 0, 0, 0], "Si in a cycle": [0, 0, 0.035, 0, 0, 0, 0], "Hf from the precursor alone, with no sink for its carbon": [0, 0, 0, 0, 0, 0, 0], "Hf from the precursor alone, if its residues can form solids, and its carbon graphite, with no barrier": [0, 0, 0, 0, 0, 0, 0], "still_changing_in_the_last_cycle": "175 to 225 °C", "C left in broken ligands by its first dose": [2.5, 6.3, 7.1, 7.1, 7.2, 7.6, 11], "at_400_°C_where_the_cycles_give_no_growth": {"left_on_each_nm2": {"Si*": 3.0, "Cl*": 1.1}, "most_limiting_step": "HfCl* → Hf* + Cl*, in the dose and purge of HfCp2Cl2. Its barrier on the bare face is 1.30 eV. Made ten times faster both ways, it raises the growth a few cycles later from 1.1e-07 to 9.2e-07, the most of 42 tried that pile up no residue. Over the last 20 of 200 more cycles the mean growth is 9.1e-07 with that haste, and 1.1e-07 without. It makes a bare adatom, which real growth may not need."}}, "optB88-vdW": {"outcomes": {"50 to 175 °C": "no growth of HfSi, with solid HfCl3 favoured", "200 to 250 °C": "no growth of HfSi, with solid HfC favoured", "275 °C": "no growth of HfSi, with solid HfC favoured; a dose converts or removes nearly all of the main solid within reach, so the amounts may depend on that assumed depth", "300 to 400 °C": "no growth of HfSi, with solid HfC favoured", "425 to 550 °C": "no growth of HfSi; a dose converts or removes nearly all of the main solid within reach, so the amounts may depend on that assumed depth", "575 to 600 °C": "no growth of HfSi", "625 to 650 °C": "etching"}, "°C": [100, 150, 200, 250, 300, 350, 400], "Hf in a cycle": [0, 0, 0, 0, 0, 0, 0], "Si in a cycle": [-0.0072, 0, 0, 0, 0, 0, 0], "Hf from the precursor alone, with no sink for its carbon": [0, 0, 0, 0, 0, 0, 0], "Hf from the precursor alone, if its residues can form solids, and its carbon graphite, with no barrier": [0, 0, 0, 0, 0, 0, 0], "where_the_film_loses_almost_only_Si,_which_can't_last": "75 to 125 °C", "where_the_layer_swings_from_cycle_to_cycle_so_that_the_last_ones'_mean_is_given": "375 °C", "C left in broken ligands by its first dose": [4.0, 7.1, 7.1, 7.2, 7.3, 8.8, 14], "at_400_°C_where_the_cycles_give_no_growth": {"left_on_each_nm2": {"Cl*": 1.2, "C2*": 1.1, "C*": 0.06}}}, "RPBE": {"outcomes": {"50 to 350 °C": "no growth of HfSi", "375 °C": "no growth of HfSi, with solid SiC favoured", "400 to 525 °C": "no growth of HfSi", "550 to 650 °C": "etching"}, "°C": [100, 150, 200, 250, 300, 350, 400], "Hf in a cycle": [0, 0, 0, 0, 0, 0, 0.019], "Si in a cycle": [0, 0, 0, 0, 0, 0.17, 0.037], "Hf from the precursor alone, with no sink for its carbon": [0, 0, 0, 0, 0, 0, 0], "Hf from the precursor alone, if its residues can form solids, and its carbon graphite, with no barrier": [0, 0, 0, 0, 0, 0, 0.024], "still_changing_in_the_last_cycle": "350 to 375 °C", "C left in broken ligands by its first dose": [0, 0, 0, 0.011, 0.073, 0.31, 0.73], "at_400_°C_where_the_cycles_give_no_growth": {"left_on_each_nm2": {"Si*": 15, "Hf(cyclo[CCHCHCHCH])*": 0.11}, "most_limiting_step": "HfCp2Cl2* → HfCp2Cl* + Cl*, in the dose and purge of HfCp2Cl2. Its barrier on the bare face is 0.38 eV. Made ten times faster both ways, it raises the growth a few cycles later from 0.019 to 0.037, the most of 33 tried that pile up no residue. Over the last 20 of 200 more cycles the mean growth is 0.039 with that haste, and 0.019 without."}}, "rev-vdW-DF2, if every adsorbate crowds every other": {"50 to 75 °C": "no growth of HfSi, with solid HfCl3 favoured", "100 °C": "no growth of HfSi, with solid HfC favoured", "125 to 225 °C": "no growth of HfSi, with solid C favoured", "250 to 425 °C": "no growth of HfSi, with solid HfC favoured", "450 to 500 °C": "no growth of HfSi", "525 °C": "no growth of HfSi, with solid HfC favoured", "550 °C": "no growth of HfSi", "575 to 600 °C": "etching", "625 to 650 °C": "etching; a dose converts or removes nearly all of the main solid within reach, so the amounts may depend on that assumed depth"}, "rev-vdW-DF2, if a metal atom can join or leave the film with one halogen, as at a kink": {"50 °C": "no growth of HfSi, with solid HfCl3 favoured", "75 to 150 °C": "no growth of HfSi", "175 °C": "no growth of HfSi, with solid C favoured", "200 to 275 °C": "no growth of HfSi, with solid HfC favoured", "300 °C": "no growth of HfSi, with solid HfC favoured; a dose converts or removes nearly all of the main solid within reach, so the amounts may depend on that assumed depth", "325 to 400 °C": "etching, with solid HfC favoured; a dose converts or removes nearly all of the main solid within reach, so the amounts may depend on that assumed depth", "425 to 650 °C": "etching; a dose converts or removes nearly all of the main solid within reach, so the amounts may depend on that assumed depth"}}, "one_simulated_cycle": {"about": "Cycle 10 of rev-vdW-DF2's simulation at 500 °C, on each nm². Only the largest amounts are given.", "doses": [{"dose": "HfCp2Cl2", "gases_given_off_less_taken_up": {"H2(g)": 5.3, "HfCp2Cl2(g)": -1.5, "HfCl4(g)": 0.75, "C2H2(g)": 0.58}, "left_after_its_purge": {"C2*": 5.1, "Hf(cyclo[CCHCHCHCH])*": 0.71, "C*": 0.07}, "change_in_solids": {}}, {"dose": "Si2Cl6", "gases_given_off_less_taken_up": {"SiCl2(g)": 420, "Si2Cl6(g)": -410, "SiCl4(g)": 410, "Cl2(g)": 0.49, "Cl(g)": 0.021, "HCl(g)": 0.0068}, "left_after_its_purge": {"C2*": 5.1, "SiCl3*": 2.2, "Cl*": 0.95, "Hf(cyclo[CCHCHCHCH])*": 0.71}, "change_in_solids": {"Hf2Si(s)": 3.5, "Hf5Si4(s)": -1.1, "HfSi(s)": -0.46, "Hf3Si2(s)": -0.34, "Hf5Si3(s)": 0.033}}, {"dose": "H2", "gases_given_off_less_taken_up": {"H2(g)": -14, "HCl(g)": 5.8, "C2H4(g)": 2.3, "C2H2(g)": 2.1, "CH4(g)": 2.1, "HfCl4(g)": 0.3, "HfCp2Cl2(g)": 0.26}, "left_after_its_purge": {"C2*": 0.14, "Cl*": 0.071}, "change_in_solids": {"Hf2Si(s)": -3.5, "Hf5Si4(s)": 1.2, "HfSi(s)": 0.47, "Hf3Si2(s)": 0.35, "Hf5Si3(s)": -0.033}}]}, "simulated_window_up_to_400_°C": {"rev-vdW-DF2": "none", "r²SCAN+rVV10": "none", "optB88-vdW": "none", "RPBE": "none", "agreement": "No functional has one.", "rev-vdW-DF2, if every adsorbate crowds every other": "none", "rev-vdW-DF2, if the steps whose tops weren't found have no barrier": "none", "rev-vdW-DF2, if a metal atom can join or leave the film with one halogen, as at a kink": "none", "solids_within_a_cycle": "At 500 °C rev-vdW-DF2 favours solid HfC after HfCp2Cl2, by 1.09 eV an atom; and HfC after Si2Cl6, by 1.51 eV an atom. The model keeps such atoms on top, for another dose to remove, so a real film may be less pure, or that solid."}}